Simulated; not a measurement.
{"formula": "ZrBr2", "space_group": "P-1", "property": "magnetic ground state among collinear orders", "method": {"name": "r²SCAN+rVV10", "program": "dft", "known_error": "On insulators without a U in our tests, it told rightly whether a magnet has a net moment or is an antiferromagnet in 124 of 135, missed measured ordered moments by 0.4 μB on average, and gave an order to 9 of 22 that really have none. Its competing phases and elements may have used one too. Put on one zero, their energies agreed within 0.13 meV per atom in nine of ten, but about one magnetic run in fifty ended in another state."}, "notes": ["The moments are spins alone, and a site's is that within a sphere whose radius is about 0.4 of its atom's shortest bond.", "A label such as Zr1 counts that element's sites, in the structure's order."], "caution": "Some of these results are doubtful; see the notes after them.", "values": {"magnetic_order": "antiferromagnetic", "kind_of_order_is_decided_in_this_method": false, "net_moment_μB_per_formula_unit": 0.0, "site_moments_μB": {"Zr1": [0.17, -0.17], "Zr2": [0.22, -0.22]}, "list_of_orders": [{"order": "parallel spins (0.1 μB on Zr)", "energy_meV_per_magnetic_atom": 0}, {"order": "spins opposed in 2/3 of the Zr–Zr pairs at 3.15 Å, 1/3 at 3.23 Å and 2/3 at 5.77 Å", "energy_meV_per_magnetic_atom": 16.8}, {"order": "no moments", "energy_meV_per_magnetic_atom": 83}]}, "structure": {"cell": {"a": 8.362, "b": 8.45, "c": 8.517, "alpha": 107.44, "beta": 107.61, "gamma": 107.09}, "sites": [["Zr", "2i", 0.0339, 0.1042, 0.3046], ["Zr", "2i", 0.1024, 0.3068, 0.0351], ["Zr", "2i", 0.2636, 0.0297, 0.0882], ["Br", "2i", 0.0796, 0.2315, 0.6859], ["Br", "2i", 0.151, 0.4612, 0.3804], ["Br", "2i", 0.2362, 0.6924, 0.0816], ["Br", "2i", 0.3134, 0.9238, 0.7774], ["Br", "2i", 0.379, 0.1473, 0.4501], ["Br", "2i", 0.4558, 0.3762, 0.1496]], "relaxed_in": "r²SCAN+rVV10", "starting_structure": "a calculated one from the Materials Project"}, "ground_state": {"method": "r²SCAN+rVV10", "program": "dft", "energy_above_hull_meV_per_atom": 60}, "notes_on_the_results": {"notes": ["As its structure relaxed, its spins took another pattern, or gathered on other atoms, than in any order that was first compared. In most such crystals with a gap, another of our runs found a state with parallel spins that lay nearly as low, or lower. So its lead over parallel spins may not measure their coupling, and the kind of order isn't decided.", "By their coarse meshes of k-points, the list's energies can be several meV off.", "The crystal's relaxation began in space group R-3 with 18 atoms in the primitive cell, and didn't keep that symmetry.", "The crystal lies 60 meV per atom above another structure of this formula, one from our own calculations in space group R3m.", "Spins are parallel out to 3.33 Å, and opposed in all of the Zr1–Zr2 pairs at 3.37 Å and in all of the Zr2–Zr2 pairs at 4.22 Å. The spins form alternating (1 0 −1) layers, 0.9 to 3.1 Å apart. The pairs that Br bridges at over 140° are Zr–Br–Zr at 5.73 Å (173°), all parallel.", "This is the lowest state found from six collinear starts. The list's distances and energies, per magnetic atom, are from rougher runs with fewer k-points, on the structure relaxed from parallel spins. The order that ends lowest has none at 3.15 Å, all at 3.23 Å and none at 5.77 Å opposed. With the two compared states relaxed and with the full k-points, this state lies 47 meV per magnetic atom below parallel spins. In the list, the state at +83 is a metal. The atoms that count as magnetic here are 2/3 of the Zr.", "This order ends lower than any in the list, after a relaxation that strains the crystal by up to 1.2% and shifts atoms by up to 0.23 Å.", "Where a spin is spread over several atoms, as here, the gap in r²SCAN+rVV10 was typically about half of HSE06's in our tests."]}}